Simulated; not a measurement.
{"formula": "BeTe", "space_group": "F-43m", "property": "point defect", "of": {"defect": "interstitial Cu"}, "method": {"name": "HSE06 supercell at one k-point, with the atoms held where r²SCAN left them after a search in PBEsol, and corrected for its size", "program": "VASP 6.6.1, with our DFT code for the band gap and the permittivities, and pydefect 0.10.1 for the correction", "known_error": "This sort of defect wasn't checked systematically, but donors' levels deeper than 0.1 eV were 0.3 eV from measured ones on average, and anion vacancies' 0.5 eV."}, "notes": ["Charges from +3 to −1 were calculated, in a supercell of 54 atoms whose images lie 12.0 Å apart. There, at one mean-value k-point, away from Γ, VASP relaxed eleven defect structures with PBEsol, and then, with r²SCAN, the best at each charge that the defect held. A relaxation stops, often at its first step in the second functional, once it is predicted to gain under 4 meV more in the first or 8 meV in the second, and that gain is counted. One that runs out of steps may have up to 50 meV left. The size correction (after Kumagai and Oba) uses a static permittivity of 8.2.", "Where Cu has a partly filled d or f shell, its levels are less sure, since its structures and spins are r²SCAN's, and a hybrid too can misplace such a shell.", "Only the nearest neighbours are listed, so longer bonds may be left out.", "The remaining notes are on the crystal's structure and ground state.", "The gap in r²SCAN is typically 20 to 30% too narrow, by our tests.", "With spin–orbit coupling a gap in r²SCAN is usually too narrow, so it needn't be nearer the real one than the gap without."], "caution": "Some of these results are doubtful; see the notes after them.", "structure": {"cell": {"a": 5.658}, "sites": [["Be", "4a", 0, 0, 0], ["Te", "4c", 0.25, 0.25, 0.25]], "relaxed_in": "r²SCAN", "starting_structure": "a calculated one from the Materials Project"}, "values": {"host_band_gap_eV": 2.7, "stable_charges": null, "transition_levels": [{"charges": "+1/0", "above_valence_band_eV": null, "below_conduction_band_eV": null}, {"charges": "0/-1", "above_valence_band_eV": null, "below_conduction_band_eV": null}]}, "ground_state": {"method": "r²SCAN", "program": "our DFT code", "energy_above_hull_meV_per_atom": 0, "magnetic_order": "none"}, "notes_on_the_results": {"notes": ["VASP then ran HSE06 on four of the defect's structures and on the perfect cell, with the atoms held. Those are the states that were stable in r²SCAN or might become so, and the hybrid hasn't tested any other charge. The valence-band top is the perfect cell's highest level, moved by r²SCAN's step from its k-point to the true top, and the gap of 2.7 eV is HSE06's by our DFT code. These values leave out spin–orbit coupling, which narrows the ground state's gap by 0.29 eV.", "As the Fermi level rises through the gap, the defect's charge seems to go from +1 to 0, then −1. (+1/0) isn't settled: at a charge of 0, the study in r²SCAN, with self-interaction taken out, traps its electron, and the hybrid binds it less than that study does, and by under 0.6 eV if at all, on a structure from that study. Whatever that state's energy, the charges +1 and −1 cross 2.37 eV above the valence-band top and 0.32 eV below the conduction-band bottom, so the donor level is at least that deep. (0/−1) isn't settled: at a charge of 0, the study in r²SCAN, with self-interaction taken out, traps its electron, and the hybrid binds it less than that study does, and by under 0.6 eV if at all, on a structure from that study. The charge of −1 may not be stable at all, since the state at a charge of 0 may lie lower.", "Counting from the valence-band top, the study from r²SCAN's energies, in the same gap, has (+1/0) at 1.78 eV. That study's energy at a charge of 0 isn't plain r²SCAN's, whose self-interaction tends to spread a carrier. The trapped electron's energy is taken from its orbital, as calculated in the same structure without that carrier. Not all of that study's levels are settled.", "At a charge of +1, it has 4 Be at 2.47 to 2.50 Å and 6 Te at 2.83 to 2.89 Å. At a charge of −1, it has 4 Be at 2.33 Å.", "With self-interaction taken out, the study in r²SCAN traps an electron 0.92 eV from the conduction-band bottom, at a charge of 0. Methods can differ by half an eV or more on such a carrier, even on one structure.", "These further numbers aren't settled. A state at a charge of 0 isn't counted, since a carrier is bound less than in r²SCAN with its self-interaction taken out. If it is counted, then by HSE06's own states, at +1, 0 and −1, (+1/0) lies 0.56 eV below the conduction-band bottom, and (0/−1) lies 0.09 eV below the conduction-band bottom.", "No starting structure put a second electron into the first one's distortion, so a state with two may lie lower than any here, which would deepen its level or add one.", "HSE06 often makes so wide a gap too narrow, by a few tenths of an eV or, in the widest, by over 2 eV, so levels may lie further from one edge or both than is given, and one just inside the true gap may be missed."]}, "run_times": {"this_property": ["Our DFT code, r²SCAN single point (2 atoms, 6×6×6 k-mesh): 3 s on 4 vCPUs (Intel Xeon).", "Our DFT code, HSE06 single point (2 atoms, 6×6×6 k-mesh): 4 s on 16 vCPUs (Intel Xeon).", "Our DFT code, r²SCAN single point with band energies (2 atoms, 7×7×7 k-mesh, bands at 4 k-points): 6 s on 4 vCPUs (Intel Xeon).", "Our DFT code, r²SCAN DFPT Γ-point phonons, permittivity and Born charges with their ground state (2 atoms, 6×6×6 k-mesh, 6×6×6 k-mesh for the density and further k-points of its own for the field's response): 9 s on 4 vCPUs (Intel Xeon).", "pydefect, finite-size charge corrections, 20 runs: 2 to 3 s each on 4 vCPUs (AMD EPYC), summing to 44 s.", "Its runs, timed or not, include those on the perfect crystal, and the semilocal search for the defect's structures."]}}